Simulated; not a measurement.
{"formula": "Sc3AgAu2", "space_group": "P4/mmm", "property": "pair of antisites", "of": {"defect": "Ag and Au on each other's sites", "charge": 0}, "method": {"name": "r²SCAN supercell, relaxed in a fixed cell", "program": "dft", "known_error": "It wasn't checked against measurement; in our tests larger cells changed it by up to 0.52 eV, and may change it by more where the two atoms aren't neighbours or leave their sites."}, "notes": ["Two nearby atoms of unlike elements, from among Ag, Au and Sc, were exchanged in a supercell of 48 atoms that repeats every 9.6 Å, and all atoms were relaxed in the fixed cell.", "An element's sites are numbered in the order in which the structure lists them.", "The values leave out spin–orbit coupling."], "caution": "Some of these results are doubtful; see the notes after them.", "values": {"energy_to_exchange_two_nearby_atoms_eV": -0.17}, "structure": {"cell": {"a": 3.401, "c": 10.134}, "sites": [["Sc", "1a", 0, 0, 0], ["Sc", "2g", 0, 0, 0.3295], ["Ag", "1d", 0.5, 0.5, 0.5], ["Au", "2h", 0.5, 0.5, 0.1668]], "relaxed_in": "r²SCAN", "starting_structure": "a calculated one from the Alexandria database"}, "ground_state": {"method": "r²SCAN", "program": "dft", "energy_above_hull_meV_per_atom": 16, "magnetic_order": "none"}, "notes_on_the_results": {"notes": ["The cheapest pair is Ag–Au (3.38 Å), whose exchange takes −0.17 eV. Since that is below zero, the crystal is lower with some atoms exchanged than in this order.", "The mean distance to the atoms that were nearest to each site goes from 2.96 to 2.93 Å with Au on Ag's site (8 Sc) and from 2.93 to 2.97 Å with Ag on Au's site (8 Sc).", "A learned potential (PET-OMat) gave DFT its first guess, and found no other low minimum by pushing the atoms around this pair, leaving aside any in which it goes back. Further pairs were relaxed only with that potential, which puts Ag–Sc2 (2.96 Å), Ag–Sc1 (5.61 Å), Au–Sc2 (2.92 Å) and Au–Sc1 (2.94 Å) higher, though it can misrank them."]}, "run_times": {"this_property": ["The learned potential PET-OMat, relaxations of a supercell with an antisite pair (48 atoms, 5 defect positions): 27 s on 16 vCPUs (AMD EPYC).", "r²SCAN relaxation in a fixed cell, 2 runs (48 atoms, 3×3×3 k-mesh): 29 s (4 steps) and 41 s (5 steps) on 16 vCPUs (AMD EPYC).", "r²SCAN single point, 3 runs (48 atoms): from 50 s (3×3×3 k-mesh, spin-polarised) to 67 s (150 k-points) on 16 vCPUs (AMD EPYC), summing to 2.9 min.", "r²SCAN single point, 2 runs (6 atoms): 4 s (216 k-points) and 9 s (1,200 k-points) on 4 vCPUs (AMD EPYC).", "Together these used 73 vCPU-minutes.", "Its runs, timed or not, include those on the perfect crystal."]}}